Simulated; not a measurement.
{"formula": "K2CaHfSe4", "space_group": "P2/m", "property": "effective masses", "method": {"name": "r²SCAN+rVV10 without spin–orbit coupling or phonons, as the bare bands' conductivity masses, averaged over each edge's carriers at 300 K", "program": "The DFT code and BoltzTraP2 26.3.1", "known_error": "In our tests against HSE06 with spin–orbit coupling, r²SCAN's mean masses were 8% off for the electrons of 12 semiconductors and 13% off for the holes of nine, which were mostly too light."}, "notes": ["A carrier's mass is the harmonic mean over directions.", "The distance to the next band is the least at one k-point, among the states within 0.1 eV of the edge.", "The remaining notes are on the crystal's structure and ground state.", "The gap in r²SCAN+rVV10 is typically 20 to 30% too narrow, by our tests."], "caution": "The crystal's structure or ground state is in some doubt; see the notes after the results.", "structure": {"cell": {"a": 7.166, "b": 4.055, "c": 7.847, "beta": 106.9}, "sites": [["K", "1a", 0, 0, 0], ["K", "1e", 0.5, 0.5, 0], ["Ca", "1f", 0, 0.5, 0.5], ["Hf", "1g", 0.5, 0, 0.5], ["Se", "2m", 0.2604, 0, 0.7038], ["Se", "2n", 0.2861, 0.5, 0.3003]], "relaxed_in": "r²SCAN+rVV10", "starting_structure": "a calculated one from the Alexandria database"}, "values": {"electron_mass_mₑ": 0.57, "electron_masses_by_direction_mₑ": {"along b": 0.23, "along [101]": 1.3, "at 5° from [10−1]": 11}, "electron_density_of_states_mass_mₑ": 1.2, "effective_density_of_conduction_states_at_300_K_per_cm3": 3.4e+19, "conduction_bottom_at": "Γ", "distance_to_the_next_conduction_band_eV": 1.31, "hole_mass_mₑ": 0.55, "hole_masses_by_direction_mₑ": {"along b": 0.25, "at 2° from a": 0.9, "at 2° from the normal to the ab plane": 2.8}, "hole_density_of_states_mass_mₑ": 0.78, "effective_density_of_valence_states_at_300_K_per_cm3": 1.7e+19, "valence_top_at": "Γ", "distance_to_the_next_valence_band_eV": 0.19}, "ground_state": {"method": "r²SCAN+rVV10", "program": "dft", "energy_above_hull_meV_per_atom": 27, "magnetic_order": "none"}, "notes_on_the_results": {"notes": ["The remaining notes are on the crystal's structure and ground state.", "The crystal lies 27 meV per atom above another structure of this formula, one from our own calculations in space group C2/c."]}, "run_times": {"this_property": ["r²SCAN+rVV10 single point with band energies, 6 runs (8 atoms, 48 k-points): from 11 s (bands at 75 k-points) to 23 s (bands at 320 k-points) on 16 vCPUs (Intel Xeon), summing to 92 s.", "BoltzTraP2, band interpolation and Boltzmann transport (8 atoms, 3 bands, 531 irreducible k-points): 23 s on 4 vCPUs (Intel Xeon).", "Together these used 26 vCPU-minutes."]}}